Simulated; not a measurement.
{"formula": "GaS", "space_group": "P6_3/mmc", "property": "quasiparticle band gap", "method": {"name": "G₀W₀ from r²SCAN, without phonons or spin–orbit coupling, but for the values that name the coupling", "program": "dft", "known_error": "In our tests on 44 semiconductors without heavy atoms, none an oxide, G₀W₀ from r²SCAN missed the measured band gap by 0.15 eV on average, and was more often too wide."}, "notes": ["For the gap with spin–orbit coupling, each band edge is moved as the coupling moves it in r²SCAN.", "The DFT code gives the quasiparticle levels, and our own scripts extrapolate them in plane waves and k-points and interpolate them onto a denser mesh of k-points."], "structure": {"cell": {"a": 3.579, "c": 15.566}, "sites": [["Ga", "4f", "1/3", "2/3", 0.1717], ["S", "4f", "1/3", "2/3", 0.6029]], "relaxed_in": "r²SCAN+rVV10", "starting_structure": "a measured one from the Crystallography Open Database"}, "values": {"band_gap_eV": 2.76, "gap_type": "indirect", "valence_top_at": "Γ", "conduction_bottom_at": "M", "least_direct_gap_eV": 3.13, "least_direct_gap_at": "Γ", "numerical_error_eV": 0.07, "quasiparticle_weight_at_valence_top": 0.78, "quasiparticle_weight_at_conduction_bottom": 0.8, "gap_between_the_same_states_in_r²SCAN_eV": 1.91, "gap_between_the_same_states_with_bare_exchange_eV": 7.5, "band_gap_with_spin_orbit_eV": 2.76, "least_direct_gap_with_spin_orbit_eV": 3.13}, "measured": ["The measured band gap is 2.59 eV, an indirect gap, at 77 K, taken here to be of the form with space group P6_3/mmc (quoted by Cardona et al., arXiv:2211.03366, 2022).", "The measured least direct gap is 2.92 eV, from a resonance 0.39 eV broad, at 295 K, by modulated reflectance, on a Bridgman-grown crystal (Zelewski and Kudrawiec, Scientific Reports, 2017).", "A measured gap includes the effects of vibrations and of spin–orbit coupling, which usually narrow it, and an optical one is lower again by the exciton's binding. Where the gap is indirect, a value that isn't said to be direct or indirect may be the lowest direct gap.", "Measured: band gap 2.59 eV (beta polytype, hexagonal, 77 K).", "Measured: band gap 2.5 eV.", "Measured: band gap 2.53 eV (beta polytype, hexagonal, 300 K, photomodulated reflectance).", "Measured: smallest direct gap 3.1 eV (hexagonal layered).", "Measured: smallest direct gap 3.05 eV (hexagonal).", "Measured: smallest direct gap 2.83 eV (single crystal, 298 K, peak position, possibly excitonic, reflection peak)."], "ground_state": {"method": "r²SCAN+rVV10", "program": "dft", "energy_above_hull_meV_per_atom": 0, "band_gap_eV": 1.86, "magnetic_order": "none"}, "notes_on_the_results": {"notes": ["G₀W₀ starts from r²SCAN without rVV10, whose gap on this structure is 1.91 eV.", "On 50 k-points, with the screening and the empty bands cut off at 100 eV, G₀W₀'s gap is an unconverged 2.57 eV. Extrapolating the mesh, from 16 and 50 points, changes that by +0.01 eV. Extrapolating the basis, by runs with harder PAW files and cutoffs of up to 260 eV on a coarser mesh, and by a remainder that is fitted to higher cutoffs in small cells, changes it by +0.18 eV. The numerical error is about ±0.07 eV, mostly from the basis.", "Spin–orbit coupling changes r²SCAN's gap by under 0.02 eV."]}, "run_times": {"this_property": ["G₀W₀@r²SCAN quasiparticle energies with their ground state, 5 runs (8 atoms): from 10 s (16 k-points, 430 bands, 100 eV screening cutoff) to 37 s (12 k-points, 885 bands, 165 eV screening cutoff) on 4 vCPUs (AMD EPYC), summing to 1.7 min.", "G₀W₀@r²SCAN quasiparticle energies with their ground state (8 atoms, 12 k-points, 1,698 bands, 260 eV screening cutoff): 34 s on 16 vCPUs (AMD EPYC).", "r²SCAN+rVV10 single point with band energies (8 atoms, 98 k-points, bands at 10 k-points): 6 s on 4 vCPUs (AMD EPYC).", "r²SCAN single point, 2 runs (8 atoms): 5 s (98 k-points) and 7 s (363 k-points) on 4 vCPUs (AMD EPYC).", "r²SCAN single point with band energies, 3 runs (8 atoms, 98 k-points): from 6 s (bands at 8 k-points) to 8 s (bands at 53 k-points) on 4 vCPUs (AMD EPYC), summing to 20 s.", "r²SCAN+SOC single point with band energies (8 atoms, 98 k-points, with a search for the band edges over many further k-points): 12 s on 16 vCPUs (AMD EPYC).", "Together these used 22 vCPU-minutes."]}}